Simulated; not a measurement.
{"formula": "Cr2FeIrN", "space_group": "Pmm2", "property": "altermagnetism and spin splitting", "method": {"name": "r²SCAN", "program": "dft", "known_error": "Its classing of a given order agreed with a second analysis for all 137 antiferromagnets in our tests, so it is as sure as the calculated order and structure."}, "notes": ["The values leave out spin–orbit coupling.", "The remaining notes are on the crystal's structure and ground state.", "A non-collinear magnetic order, of which none was calculated, may be lower.", "r²SCAN can give a metal moments that are too large, or that the real one lacks, and can choose the wrong order.", "r²SCAN puts the magnetic metals Cr, Fe and Co too low in energy beside many of their compounds, so this crystal's energy above the hull may be too high."], "caution": "The crystal's structure or ground state is in some doubt; see the notes after the results.", "values": {"is_altermagnet": false, "largest_spin_moment_within_a_sphere_μB": 2.78}, "structure": {"cell": {"a": 3.864, "b": 3.884, "c": 3.908}, "sites": [["Cr", "1a", 0, 0, 0], ["Cr", "1c", 0.5, 0, 0.4634], ["Fe", "1b", 0, 0.5, 0.5303], ["Ir", "1d", 0.5, 0.5, 0.9869], ["N", "1a", 0, 0, 0.5047]], "relaxed_in": "r²SCAN", "starting_structure": "a calculated one from the Alexandria database"}, "ground_state": {"method": "r²SCAN", "program": "dft", "energy_above_hull_meV_per_atom": 182, "magnetic_order": "antiferromagnetic", "kind_of_order_is_decided_in_this_method": false}, "notes_on_the_results": {"notes": ["In the calculated order, spins are opposed in all of the Cr1–Cr2 pairs at 2.65 Å and in all of the Cr1–Fe pairs at 2.67 Å. An element's sites are numbered as they come in the structure. The real crystal's pattern can be another.", "It isn't an altermagnet, since a translation takes one spin's atoms to the other's, which makes the two spins' bands the same at every k-point. None of the orders that were searched is one.", "The remaining notes are on the crystal's structure and ground state.", "The crystal's relaxation began in space group P4/mmm with 5 atoms in the primitive cell, and didn't keep that symmetry.", "The magnetic order is undecided, since the runs disagree on how the lowest states rank."]}}